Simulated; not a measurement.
{"series": "Adatoms on Cu(111) with Co in a quarter of its top layer", "what_changes": "the adatom", "about": "These values are gathered from the members' own records, and the series may have further members that aren't given here. A pair of members is compared in the methods that have both. The methods disagree on it if two put it in opposite orders, each by more than any stated margin, and it's otherwise too close to tell if one is within that margin. Signs are counted likewise. A percentage is null where the mean size is within the margin. Agreement between methods doesn't show that they're right.", "quantities": [{"quantity": "barrier for hopping, in the easiest direction, in eV", "methods_and_checks": ["Plane-wave PAW in the DFT code. Sites and paths were searched on a learned potential that was corrected to each member's first method, and were converged in every semilocal one, while any hybrid's values are single points. A barrier for hopping is the highest saddle on the lowest route that was found from the adatom's lowest site to a copy of it, less that site's energy. On flat faces, mostly of metals, r²SCAN+rVV10's barriers have a median error of 26% against 87 measurements, which misses our mark of 20%. No strained, capped, alloyed or partly covered metal was among them."], "members": [{"member": "Co", "note": "Its own record lists a doubt.", "PBEsol": 0.811, "r²SCAN+rVV10": 0.158, "RPBE": 0.561}, {"member": "Cu", "note": "Its own record lists a doubt.", "PBEsol": 0.191, "r²SCAN+rVV10": 0.006, "RPBE": 0.12}, {"member": "Mo", "note": "Its own record lists a doubt.", "PBEsol": 1.263, "RPBE": 0.755}, {"member": "Ru", "note": "Its own record lists a doubt.", "PBEsol": 0.938, "r²SCAN+rVV10": 0.498, "RPBE": 0.838}, {"member": "W", "note": "Its own record lists a doubt, and the adatom is only metastable on the surface. A rearranged structure has an adsorption energy of -7.30 eV in PBEsol.", "PBEsol": 1.2, "r²SCAN+rVV10": 1.014, "RPBE": 1.075}], "agreement": {"margin": 0.02, "all methods": {"on_each_member's_sign": {"agree": 4, "disagree": 0, "too_close_to_tell": 1}, "on_each_pair's_order": {"agree": 8, "disagree": 2}}, "RPBE against PBEsol": {"on_each_member's_sign": {"agree": 5, "disagree": 0}, "on_each_pair's_order": {"agree": 8, "disagree": 2}, "mean_difference": -0.211, "mean_absolute_difference_as_percent_of_the_mean_size": 23.9, "mean_absolute_difference_in_changes_between_members_as_percent_of_their_mean_size": 40.4}, "r²SCAN+rVV10 against PBEsol": {"on_each_member's_sign": {"agree": 3, "disagree": 0, "too_close_to_tell": 1}, "on_each_pair's_order": {"agree": 6, "disagree": 0}, "mean_difference": -0.366, "mean_absolute_difference_as_percent_of_the_mean_size": 46.6, "mean_absolute_difference_in_changes_between_members_as_percent_of_their_mean_size": 52.6}}}, {"quantity": "barrier for exchange with a surface atom, in eV", "methods_and_checks": ["Plane-wave PAW in the DFT code. Sites and paths were searched on a learned potential that was corrected to each member's first method, and were converged in every semilocal one, while any hybrid's values are single points. In an exchange the adatom takes a surface atom's place, and that atom becomes the adatom. On flat faces, mostly of metals, r²SCAN+rVV10's barriers have a median error of 26% against 87 measurements, which misses our mark of 20%. No strained, capped, alloyed or partly covered metal was among them."], "members": [{"member": "Co", "note": "Its own record lists a doubt.", "PBEsol": 1.379, "r²SCAN+rVV10": 1.488, "RPBE": 1.15}, {"member": "Mo", "note": "Its own record lists a doubt.", "PBEsol": 1.165, "RPBE": 0.953}, {"member": "Ru", "note": "Its own record lists a doubt.", "PBEsol": 1.179, "RPBE": 1.008}, {"member": "W", "note": "Its own record lists a doubt, and the adatom is only metastable on the surface. A rearranged structure has an adsorption energy of -7.30 eV in PBEsol.", "PBEsol": 1.013, "r²SCAN+rVV10": 1.042, "RPBE": 0.784}], "agreement": {"margin": 0.02, "all methods": {"on_each_member's_sign": {"agree": 4, "disagree": 0}, "on_each_pair's_order": {"agree": 5, "disagree": 0, "too_close_to_tell": 1}}, "RPBE against PBEsol": {"on_each_member's_sign": {"agree": 4, "disagree": 0}, "on_each_pair's_order": {"agree": 5, "disagree": 0, "too_close_to_tell": 1}, "mean_difference": -0.21, "mean_absolute_difference_as_percent_of_the_mean_size": 17.8, "mean_absolute_difference_in_changes_between_members_as_percent_of_their_mean_size": 17.2}, "r²SCAN+rVV10 against PBEsol": {"on_each_member's_sign": {"agree": 2, "disagree": 0}, "on_each_pair's_order": {"agree": 1, "disagree": 0}, "mean_difference": 0.069, "mean_absolute_difference_as_percent_of_the_mean_size": 5.8, "mean_absolute_difference_in_changes_between_members_as_percent_of_their_mean_size": 21.9}}}, {"quantity": "adsorption energy, in eV", "methods_and_checks": ["Plane-wave PAW in the DFT code. Sites and paths were searched on a learned potential that was corrected to each member's first method, and were converged in every semilocal one, while any hybrid's values are single points. An adsorption energy is from the clean slab and the free atom, and is negative where the atom binds. Against 26 measured adsorption energies of metal atoms, nearly all on metals, r²SCAN+rVV10's median error is 26% (0.53 eV; always guessing the measured median gives 15%), and it binds too strongly in 21. That misses our mark of 10%."], "members": [{"member": "Co", "note": "Its own record lists a doubt.", "PBEsol": -4.148, "r²SCAN+rVV10": -3.4, "RPBE": -2.997}, {"member": "Cu", "note": "Its own record lists a doubt.", "PBEsol": -3.237, "r²SCAN+rVV10": -3.274, "RPBE": -2.462}, {"member": "Mo", "note": "Its own record lists a doubt.", "PBEsol": -4.219, "r²SCAN+rVV10": -2.861, "RPBE": -2.877}, {"member": "Ru", "note": "Its own record lists a doubt.", "PBEsol": -5.005, "r²SCAN+rVV10": -4.149, "RPBE": -3.733}, {"member": "W", "note": "Its own record lists a doubt, and the adatom is only metastable on the surface. A rearranged structure has an adsorption energy of -7.30 eV in PBEsol.", "PBEsol": -5.401, "r²SCAN+rVV10": -3.934, "RPBE": -3.956}], "agreement": {"margin": 0.02, "all methods": {"on_each_member's_sign": {"agree": 5, "disagree": 0}, "on_each_pair's_order": {"agree": 7, "disagree": 3}}, "r²SCAN+rVV10 against PBEsol": {"on_each_member's_sign": {"agree": 5, "disagree": 0}, "on_each_pair's_order": {"agree": 7, "disagree": 3}, "mean_difference": 0.878, "mean_absolute_difference_as_percent_of_the_mean_size": 20.3, "mean_absolute_difference_in_changes_between_members_as_percent_of_their_mean_size": 69.8}, "RPBE against PBEsol": {"on_each_member's_sign": {"agree": 5, "disagree": 0}, "on_each_pair's_order": {"agree": 9, "disagree": 1}, "mean_difference": 1.2, "mean_absolute_difference_as_percent_of_the_mean_size": 27.2, "mean_absolute_difference_in_changes_between_members_as_percent_of_their_mean_size": 29.5}}}]}